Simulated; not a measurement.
{"formula": "CsRu(AsO4)2", "space_group": "P-3", "property": "refractive index and optical absorption", "method": {"name": "r²SCAN by independent particles, moved to HSE06's gap, without excitons, local fields, phonons or spin–orbit coupling", "program": "dft", "known_error": "We have no test on magnets, and in our tests on 54 other crystals with direct gaps over 1.2 eV, it missed the refractive index measured below the gap by 3% on average."}, "notes": ["The onsets share the error of HSE06's gap. In our one test on a magnet of a 4d or 5d metal HSE06's gap was about 2 eV wider than the measured one, and in 44 magnetic insulators of 3d metals it missed by 0.7 eV on average.", "The remaining notes are on the crystal's structure and ground state.", "r²SCAN can choose the wrong magnetic order, or give one to a crystal that really has none."], "caution": "Some of these results are doubtful; see the notes after them.", "structure": {"cell": {"a": 4.966, "c": 9.383}, "sites": [["Cs", "1a", 0, 0, 0], ["Ru", "1b", 0, 0, 0.5], ["As", "2d", "1/3", "2/3", 0.315], ["O", "2d", "1/3", "2/3", 0.1411], ["O", "6g", 0.0261, 0.3285, 0.3794]], "relaxed_in": "r²SCAN", "starting_structure": "a calculated one from the Alexandria database"}, "values": {"refractive_index_at_long_wavelengths": 2.02, "electronic_permittivity": 4.07, "refractive_index_at_589_nm": 2.19, "refractive_index_at_589_nm_by_polarisation": {"across c": 2.21, "along c": 2.17}, "birefringence_at_long_wavelengths": 0.021, "birefringence_at_589_nm": 0.072, "abbe_number": null, "onset_of_direct_absorption_at_1_per_μm_eV": 2.52, "onset_above_band_gap_eV": 0.2, "onset_of_direct_absorption_at_10_per_μm_eV": 2.94, "direct_absorption_at_589_nm_per_μm": 0, "efficiency_of_an_ideal_solar_cell_0.5_μm_thick_by_direct_absorption_percent": 12.9}, "ground_state": {"method": "r²SCAN", "program": "dft", "energy_above_hull_meV_per_atom": 23, "magnetic_order": "antiferromagnetic"}, "notes_on_the_results": {"notes": ["Every transition is moved up by 1.23 eV, which makes the least direct gap 2.36 eV, as in HSE06. The band gap in HSE06 is 2.32 eV, and without phonons nothing is absorbed between the two.", "The transition across r²SCAN's least direct gap is weak: its Kane energy 2|p|²/m is 0.01 eV, as a mean over polarisations (0.02 across c and 0.00 along c). No transition at that point up to 3.0 eV higher has a mean Kane energy of 1 eV.", "Some polarisation reaches 1 per μm at 2.36 eV, and at 2.86 eV all of them do, a spread of 0.50 eV. By axis, it is first reached at 2.36 eV across c and 2.67 eV along c. In between, the strongest absorption falls back to 2.0 per μm, at 2.50 eV.", "Up to 9 eV, the mean ε₂, smoothed by 0.1 eV, has peaks of 3.7 at 3.6 eV, 2.3 at 5.4 eV, 3.3 at 7.0 eV and 3.3 at 7.6 eV.", "The mean index rises by 0.3037 from 656 to 486 nm, for an Abbe number of 3.9, which doesn't count, since the crystal absorbs at or near those wavelengths.", "Sunlight (AM1.5G) offers 8.6 mA/cm² above the band gap of 2.32 eV, of which a film 500 nm thick on a mirror, with no reflection at its front, absorbs 7.0. With only the radiative loss of a perfect absorber with that gap, a film's efficiency would be 12.9%. That is as uncertain as the absorption near the edge.", "The shift exceeds the gap that it corrects, so the strength of the absorption near the edge is uncertain. Where that absorption is strong, the index is uncertain too, even at long wavelengths. In a magnet one shift for all transitions is crude, and those within an ion's own shell, which colour many such crystals, are missing. Its magnetic order, with its orbitals, has less symmetry than the given structure, and so adds to any difference between polarisations. Domains, or warmth, would average that part out.", "The order of its spins splits polarisations that the given structure makes alike, so the spread of the onsets is unsure, and the birefringence may owe something to that order.", "The remaining notes are on the crystal's structure and ground state.", "A non-collinear magnetic order, of which none was calculated, is likely to be lower.", "Without a U, the gap in r²SCAN of a compound with moments on an open d shell can be several times too narrow.", "The ground state leaves out spin–orbit coupling, which is strong on Ru, and can change or remove the moments, and with them the order and any gap."]}, "run_times": {"this_property": ["HSE06 single point with band energies (24 atoms, 20 k-points, bands at 7 k-points, spin-polarised): 96 s on 16 vCPUs (Intel Xeon).", "r²SCAN single point with independent-particle optics (24 atoms, 128 k-points, 194 bands, k·p interpolation between the k-points, spin-polarised): 67 s on 16 vCPUs (AMD EPYC).", "r²SCAN single point with independent-particle optics (24 atoms, 128 k-points, 1 k-point for the optics, 43 empty bands, spin-polarised): 53 s on 16 vCPUs (Intel Xeon).", "Together these used 58 vCPU-minutes."]}}